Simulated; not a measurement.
{"formula": "AgGa6Al", "space_group": "P-1", "property": "Bader charges", "method": {"name": "r²SCAN, with Bader's analysis of the density", "program": "our DFT code", "known_error": "In our tests on over 100 crystals, our DFT code's and VASP's mean charges of an element differed by 0.01 e in the median, and by about 0.3 e at most, in perchlorates, where our DFT code's match a calculation with all the electrons."}, "notes": ["Sites are numbered by element in the order of the structure's list, and are given only where an element's atoms differ by 0.05 e or more.", "A Bader charge is not an oxidation state: in a salt it's usually smaller, and in an alloy it also counts how the atoms share the space.", "Our own script averages the atoms' charges, and gives any maximum of the density on a bond between two like atoms of a non-metal or metalloid to those atoms.", "Electrons between the atoms, as in an electride, count as an atom's unless the density has a maximum there."], "structure": {"cell": {"a": 4.478, "b": 5.963, "c": 6.728, "alpha": 99.8, "beta": 109.4, "gamma": 111.12}, "sites": [["Ag", "1a", 0, 0, 0], ["Ga", "2i", 0.1643, 0.4395, 0.8873], ["Ga", "2i", 0.3539, 0.2301, 0.4687], ["Ga", "2i", 0.3955, 0.0215, 0.7752], ["Al", "1g", 0, 0.5, 0.5]], "relaxed_in": "r²SCAN", "starting_structure": "a calculated one from the Alexandria database"}, "values": {"mean_charges_e": {"Ag": -0.37, "Ga": -0.12, "Al": 1.06}, "charges_of_unlike_sites_e": {"Ga1": -0.15, "Ga2": -0.19, "Ga3": 0.0}, "mean_basin_volumes_Å3": {"Ag": 20.3, "Ga": 19.5, "Al": 11.9}}, "ground_state": {"method": "r²SCAN", "program": "our DFT code", "energy_above_hull_meV_per_atom": 110, "magnetic_order": "none"}, "run_times": {"this_property": ["Our DFT code, r²SCAN single point with Bader charges (8 atoms, 616 k-points): 11 s on 16 vCPUs (AMD EPYC)."]}}